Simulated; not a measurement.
{"fragment": "NH3", "formula": "H3N", "covered_by": "CH2CHCH2*, 3 in the cell, or 2.7 a nm²", "face": "Mo(110)", "about": "Part of a network of reactions for the thermal atomic layer deposition of Mo on itself. The slab was cut from the crystal at rev-vdW-DF2's lattice (a = 3.149 Å), and is 6.7 Å thick, with its lowest 50% of atoms held. In rev-vdW-DF2's tests of this slab with Cl, CO and an adatom, a finer k-mesh than the energies' moved an energy of adsorption by up to 0.03 eV (1.5%), a wider cell (where the site was the same) by 0.02 eV (0.8%), and more held layers by 0.02 eV (0.9%), where the percentages are of those energies' mean size. ", "method": "Plane-wave PAW DFT in our DFT code. rev-vdW-DF2 made the structures and vibrations, from starts that learned potentials proposed, and r²SCAN+rVV10, optB88-vdW and RPBE are single points on those structures. optB88-vdW is close kin to rev-vdW-DF2, so their agreement shows little. RPBE has no dispersion, so it binds large fragments too weakly, to the slab and to each other. A star marks what is adsorbed. Energies are electronic, with no zero-point energy unless they say so. PET-MAD ran with D3 dispersion. The slab is Mo64, with its lowest 32 atoms held, in a cell of 1.12 nm² by 22.5 Å, with a dipole correction. Its k-mesh is 2×2 shifted for structures and 3×3 for energies, which are extrapolated from a Gaussian smearing of 0.2 eV. Each energy had a search for lower electronic states. rev-vdW-DF2's also tested for a magnet, and the other methods have spin only where it found one. In a bond or a structure the slab's atoms are marked (s) and the layer's (l), and z is from the slab's highest atom under the layer alone. Atoms count as bonded within 1.22 times the sum of their covalent radii plus 0.1 Å, and hollows of different stacking aren't told apart. Wavenumbers are with the slab held still, so by the reduced mass the stretch of a bond to one of its atoms is too low, by up to about half where that atom is much the lighter. The layer is held still too, so the stretch of a heavy atom's bond to one of its light atoms can be several times too low. The layer's copies are spectators, and whatever the equation names is added to them. Every structure has that same count, which stay whole on the slab but are arranged anew, and its energy is taken against the layer alone, as its own search arranged it, which needn't be the lowest way. What is added can squeeze the spectators into the rest of a small cell, which can cost more than on a wide face at this coverage. Only a metal atom that is added, bare or in a complex, may bond to spectators, and not if one of its ligands is their like. Any other bond to one counts as another species, and so as another step. Whether such a layer would form, or last at a process's temperature, isn't tested here.", "the_layer_alone_in_rev-vdW-DF2": {"copies_by_their_bonds": {"C to 1 Mo; C to 2 Mo; C to 3 Mo; H to 1 Mo (×2)": 2, "C to 1 Mo; C to 3 Mo (×2); H to 1 Mo (×2)": 1}}, "known_errors": ["Against 9 binding energies of H, O and small molecules on Ru, Rh and Ir, derived from measurements, the mean absolute error was 0.33 eV (29% of the mean size) in rev-vdW-DF2, 0.49 (43%) in r²SCAN+rVV10, 0.33 (29%) in optB88-vdW and 0.29 (25%) in RPBE. In rev-vdW-DF2, all of them were too strong. RPBE's error is mostly that of NH₃ and two alkanes, which it binds too weakly or not at all. In rev-vdW-DF2, 7 differences between them of over 0.2 eV (0.61 on average) were 25% off, and 100% had the right sign. So rev-vdW-DF2 missed our pass mark (0.2 eV and 25%, with differences under 50% off and 85% right in sign). Trends between faces are barely tested. No measured case had a halogen, a precursor or a large ligand, or was on Mo or a compound.", "That check is of clean faces. Among spectators only two values were checked, water's binding among O on Ru and CO's barrier to burning among O on Rh (with 0.44 of a layer, against the measured 0.5), and the mean absolute error was 0.18 eV (20% of the mean size) in rev-vdW-DF2, 0.33 (37%) in r²SCAN+rVV10, 0.18 (21%) in optB88-vdW and 0.27 (30%) in RPBE. These are too few for a pass.", "A lower arrangement may exist. A fragment that is no step's reactant has seldom had such a start.", "Of 161 random states and tops on covered faces, a search twice as long from another seed found one lower by over 0.1 eV for 29 (18%), by 1.12 eV at most, and only a higher one for 25. It found one for 1 of the 2 that had none.", "In 14 random cases with no spin in the narrower cells, VASP's r²SCAN+rVV10 gave the saddles' heights over their two ends within 0.008 eV of this program's on average (1.0% of their mean size), and 0.04 eV at worst."], "search": "The learned potential PET-MAD relaxed 72 starts, and then 32 changes to the lowest. Another learned potential relaxed the lowest again. DFT relaxed 3 of the proposed structures.", "reaction": "NH3(g) → NH3*", "its_energy_eV": {"covered": {"rev-vdW-DF2": -0.85, "r²SCAN+rVV10": -0.93, "optB88-vdW": -0.87, "RPBE": -0.3, "range": "0.63 eV, 85% of their mean size (0.08 eV without RPBE)", "signs": "agree"}, "clean": {"rev-vdW-DF2": -1.12, "r²SCAN+rVV10": -1.21, "optB88-vdW": -1.12, "RPBE": -0.67}}, "rise_from_the_clean_face_eV": {"rev-vdW-DF2": 0.27, "r²SCAN+rVV10": 0.28, "optB88-vdW": 0.25, "RPBE": 0.37, "range": "0.12 eV, 41% of their mean size (0.03 eV without RPBE)", "signs": "agree"}, "in_rev-vdW-DF2": {"bonded": "N to 1 Mo", "bonded_on_the_clean_face": "N to 1 Mo", "bonds_to_the_slab_Å": {"N1–Mo(s)": [2.31]}, "own_bonds_Å": {"N1–H2": 1.03, "N1–H3": 1.02, "N1–H4": 1.02}, "bader_charge_e": 0.04, "bader_charges_e": {"N1": -1.07, "H2": 0.37, "H3": 0.37, "H4": 0.37}, "work_function_eV": {"the_layer_alone": 3.64, "with_it": 3.22}, "wavenumbers_cm-1": "105 144 146 307 482 521 1101 1565 1579 3295 3406 3425", "to_the_nearest_spectators_Å": ["H3–H(l) 2.12", "H4–H(l) 2.31", "H3–H(l) 2.67"], "structure_Å": "N1 0.00 0.00 2.29; H2 -0.67 0.73 2.55; H3 -0.34 -0.89 2.65; H4 0.90 0.21 2.72; Mo(s) 0.08 -0.09 -0.02; H(l) -1.23 -2.80 2.92; H(l) 3.05 0.50 1.90; H(l) 1.42 -2.82 2.06"}, "run_times": ["a search for a fragment's layers with the learned potential PET-MAD (128 atoms): 2,305 s on 16 vCPUs (AMD EPYC).", "anneals by molecular dynamics, and relaxations with a learned potential, and not DFT (88 atoms): 115 s on one shared H100.", "relaxations with a learned potential, and not DFT, 2 runs (88 to 92 atoms): 1 to 2 s each on one shared H100.", "rev-vdW-DF2 relaxation of a slab in our DFT code, 7 runs (88 to 92 atoms): 65 to 134 s each on 16 vCPUs (AMD EPYC).", "rev-vdW-DF2 single point on a slab in our DFT code, with a search for lower electronic states, 4 runs (88 to 92 atoms): 32 to 2,121 s each on 16 vCPUs (AMD EPYC, Intel Xeon).", "a search for a fragment's poses with the learned potential PET-MAD (68 atoms): 48 s on 16 vCPUs (AMD EPYC).", "a search for a fragment's poses among spectators with the learned potential PET-MAD (92 atoms): 393 s on 16 vCPUs (Intel Xeon).", "r²SCAN+rVV10 single point on a slab in our DFT code, with a search for lower electronic states, 2 runs (88 to 92 atoms): 117 to 332 s each on 16 vCPUs (AMD EPYC, Intel Xeon).", "optB88-vdW single point on a slab in our DFT code, with a search for lower electronic states, 2 runs (88 to 92 atoms): 40 to 44 s each on 16 vCPUs (AMD EPYC).", "RPBE single point on a slab in our DFT code, with a search for lower electronic states, 2 runs (88 to 92 atoms): 41 to 56 s each on 16 vCPUs (AMD EPYC).", "rev-vdW-DF2 force constants of an adsorbate by finite differences in our DFT code (92 atoms): 1,837 s on 16 vCPUs (Intel Xeon)."]}